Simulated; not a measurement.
{"material": "amorphous SiO₂/largely crystalline HfO₂ with an oxide layer of 75% La and 25% Tc", "family": "dipole layers between amorphous silica and largely crystalline hafnia", "design": {"dopant": "La", "codopant": "Tc", "share": 25}, "added_cations_1e14_per_cm2": {"La": 5.44, "Tc": 1.81}, "method": "Learned potentials made this structure. NEP89 quenched the two films, and PET-MAD relaxed them, and then, with every mass set to 25 u, melted the middle of the stack at 5000 K, held it at 3200 K for 4.5 ps, cooled it to 1400 K in 9 ps and then to 100 K, and relaxed it. r²SCAN at 500 eV (PAW, Γ point, dipole correction) then relaxed it for up to 12 steps, towards 0.12 eV/Å. Atoms tagged 0 stayed where the potentials put them, and those tagged 2 moved as one body. The undoped stacks' and crystalline oxides' values were calculated beforehand in the DFT code, with the same PAW files. A threshold shift is the vacuum step of a blank, which is the same stack with a layer of HfO₂, less this stack's. In trials with Tc alone, no chain of bonds joined the silica to the hafnia in 8 of 11 cells. The shift of such a cell is that of two separate faces with the oxide between them, and not of a bonded gate stack.", "check_against_measurements": "This method missed its check: for six elements, differences between mean shifts were 0.32 V off, where 0.25 was allowed and predicting no change gives 0.44. That supports a large change's direction, and not its size. The other quantities are unchecked. No measured shift was compared for Tc.", "limits": "There is no silicon channel, gate metal or fixed charge, and the layer was put at the interface by hand. The potentials have no explicit long-range electrostatics. PET-MAD's energies favour large dipoles more than r²SCAN's do, so it probably exaggerates differences between layers. The slab's free faces can set its gap. The melt's height is fixed by an assumed volume for each oxide, which the added thickness mostly repeats.", "note": "This is one small glass. Its step scatters from glass to glass by 0.6 to 1.2 V, depending on the layer, so only the mean of many is a prediction. A state's shares are as the DFT code divides it among the atoms, and another division would give other shares.", "zero_of_the_shifts": "The blank only adds HfO₂ to HfO₂, which should shift nothing, yet its vacuum step lies 0.26 ± 0.05 V from that of the stack with no layer, for an unknown cause. So the zero of these shifts is unsure by about that much, and those from the blank were mostly more negative than the measured ones.", "threshold_shift_of_all_cells_V": {"mean": -0.511, "standard_error": 0.071, "cells": 113, "mean_from_the_stack_with_no_layer": -0.247}, "r2SCAN": {"vacuum_step_hafnia_less_silica_eV": -1.565, "slab_gap_eV": 1.114, "highest_filled_state_shares": {"O": 0.93, "Si": 0.0, "Hf": 0.04, "La": 0.02, "Tc": 0.0}, "lowest_empty_state_shares": {"O": 0.47, "Si": 0.0, "Hf": 0.03, "La": 0.01, "Tc": 0.49}, "threshold_shift_V": -0.225, "largest_force_left_eV_per_angstrom": 1.027, "dopants": {"La": {"effective_coordination_number": 5.08, "oxygen_bond_angstrom": 2.393, "share_of_its_oxygens_on_Si": 0.37, "share_of_its_oxygens_on_Hf": 0.67}, "Tc": {"effective_coordination_number": 4.39, "oxygen_bond_angstrom": 1.762, "share_of_its_oxygens_on_Si": 0.11, "share_of_its_oxygens_on_Hf": 0.67}}, "Si_O_Si_bridges": 41, "oxygens_on_one_Si": 14, "O_O_bonds": 0}, "structure_from_the_learned_potentials": {"cell_angstrom": [10.5, 10.5, 30.0], "elements": "O O Si O Si O Si O O O O Si O Si O O Si O O O O O O Si O O O O Si O O O Si Si Si O O Si O O Si O Si O O Si Si O O Si O Si Si O Si Si O O O O O O O O O O O Si O O Si Si Hf O O Hf O Hf Hf O O O O O O Hf O Hf O O O O O Hf Hf O Hf Hf O O Hf Hf O O Hf Hf Hf O O Hf O Hf O O O O O O Hf Hf O O O Hf O Hf O O O O O O O O O O O O Hf O O O Hf Hf O O O La O O O O La O O O La O O O La O Tc Tc La La O O", "tags": "111000110001001010101111110011110111101001001100010100001011100110110101222222112212222211212222122111211211212111222212121211211121111121121121111111111111111111111111", "positions_angstrom": [[7.875, 2.784, 10.15], [3.401, 5.689, 9.77], [0.15, 5.699, 11.913], [10.055, 2.446, 8.9], [4.059, 4.326, 5.95], [10.076, 6.903, 7.742], [2.5, 6.799, 10.559], [6.913, 8.881, 15.696], [9.13, 8.247, 5.863], [6.52, 6.773, 7.705], [8.006, 0.011, 5.795], [4.51, 9.183, 10.7], [5.602, 4.932, 5.884], [1.937, 6.441, 5.642], [1.284, 7.359, 9.647], [5.473, 0.71, 6.533], [6.481, 4.769, 11.961], [7.048, 4.171, 7.937], [7.32, 6.13, 11.814], [9.766, 10.467, 7.648], [8.996, 0.498, 10.178], [5.498, 8.322, 9.722], [4.075, 0.161, 10.005], [4.04, 1.578, 9.204], [5.529, 2.188, 8.947], [10.345, 5.44, 13.447], [3.003, 5.303, 5.104], [2.064, 6.485, 7.268], [8.225, 9.287, 16.573], [7.417, 3.695, 12.757], [3.36, 2.964, 9.763], [5.252, 4.895, 13.02], [3.913, 1.186, 6.377], [8.252, 7.404, 11.361], [6.606, 3.359, 9.314], [8.026, 8.562, 12.42], [1.748, 6.008, 11.753], [9.46, 9.825, 6.158], [5.971, 4.339, 10.473], [7.665, 1.368, 7.99], [1.809, 9.397, 5.9], [8.005, 7.708, 9.767], [6.841, 5.403, 6.882], [6.835, 9.361, 7.909], [9.8, 6.96, 11.402], [0.374, 3.378, 9.931], [6.793, 7.977, 8.764], [0.389, 10.054, 5.374], [3.007, 0.001, 5.667], [8.361, 2.727, 13.63], [3.948, 2.685, 5.658], [2.978, 4.35, 8.953], [1.074, 7.456, 8.103], [0.328, 6.162, 5.337], [9.141, 1.09, 8.664], [9.542, 6.713, 6.215], [5.613, 3.348, 15.371], [3.537, 4.511, 7.431], [4.4, 3.64, 21.024], [9.253, 2.0, 12.415], [1.359, 4.216, 8.973], [3.166, 1.264, 7.822], [1.465, 8.93, 7.462], [10.193, 4.434, 10.933], [3.265, 8.149, 10.911], [2.218, 7.992, 5.138], [8.126, 0.425, 17.037], [8.194, 1.535, 11.167], [8.254, 5.712, 6.102], [0.966, 1.61, 14.258], [6.946, 0.243, 7.039], [5.476, 4.82, 14.647], [9.729, 8.774, 24.458], [2.725, 2.277, 22.89], [7.974, 4.681, 24.885], [7.978, 0.866, 23.37], [9.724, 2.279, 22.887], [4.476, 0.866, 23.373], [4.438, 5.098, 19.598], [7.872, 1.303, 21.204], [2.726, 7.524, 22.873], [0.977, 9.918, 24.89], [9.199, 6.182, 19.076], [7.98, 9.923, 24.891], [9.728, 4.997, 23.07], [6.228, 8.775, 24.462], [6.226, 10.251, 23.081], [0.979, 6.112, 23.353], [2.501, 1.107, 19.217], [6.613, 4.187, 20.139], [4.474, 9.922, 24.896], [8.202, 8.906, 20.763], [9.732, 7.525, 22.87], [2.728, 3.53, 24.471], [6.227, 3.533, 24.466], [7.975, 2.237, 24.842], [2.729, 2.43, 20.662], [9.726, 3.531, 24.469], [9.729, 10.251, 23.075], [5.879, 9.289, 19.692], [2.505, 7.52, 20.731], [1.46, 1.663, 16.309], [4.478, 2.235, 24.846], [8.957, 3.606, 14.88], [6.464, 7.71, 20.738], [0.977, 0.866, 23.369], [6.017, 2.249, 20.788], [0.235, 6.072, 16.726], [0.977, 7.476, 24.829], [9.832, 7.624, 20.693], [0.978, 4.675, 24.887], [9.845, 2.167, 20.778], [1.087, 2.336, 11.065], [9.694, 0.626, 19.457], [6.227, 4.998, 23.065], [7.98, 7.482, 24.824], [6.222, 2.277, 22.886], [2.729, 4.995, 23.073], [3.961, 3.62, 16.672], [7.978, 6.115, 23.351], [7.836, 4.31, 17.506], [4.479, 4.679, 24.887], [8.028, 6.326, 21.221], [2.727, 8.773, 24.461], [1.028, 1.025, 21.282], [8.325, 2.412, 16.453], [0.973, 2.232, 24.843], [1.946, 3.639, 16.479], [3.191, 3.589, 18.837], [0.194, 8.342, 18.94], [6.229, 7.528, 22.872], [0.784, 10.271, 12.172], [0.893, 6.301, 21.187], [0.912, 8.88, 21.22], [5.095, 4.863, 17.766], [2.992, 1.181, 12.586], [4.481, 7.482, 24.824], [7.924, 8.71, 18.067], [7.728, 10.326, 19.282], [2.727, 10.25, 23.077], [3.791, 8.513, 16.838], [4.453, 1.089, 21.232], [4.478, 6.114, 23.352], [1.074, 10.163, 19.594], [9.556, 8.669, 15.896], [4.504, 6.676, 21.127], [9.036, 3.636, 19.653], [9.104, 6.157, 15.096], [7.818, 1.523, 14.605], [4.116, 5.345, 15.415], [0.964, 3.407, 20.482], [2.757, 6.203, 19.171], [1.32, 8.09, 16.927], [10.169, 2.392, 17.048], [3.502, 1.591, 16.514], [2.829, 9.008, 19.467], [4.231, 10.404, 18.171], [6.34, 1.358, 18.996], [6.896, 1.0, 11.845], [6.694, 5.827, 15.074], [5.519, 7.108, 16.782], [6.425, 6.466, 19.114], [1.334, 1.297, 12.53], [7.896, 5.026, 19.166], [0.897, 4.598, 18.376], [6.648, 9.964, 13.491], [4.99, 9.438, 12.183], [1.286, 10.432, 17.309]]}, "structure_after_r2SCAN": {"cell_angstrom": [10.5, 10.5, 30.0], "elements": "O O Si O Si O Si O O O O Si O Si O O Si O O O O O O Si O O O O Si O O O Si Si Si O O Si O O Si O Si O O Si Si O O Si O Si Si O Si Si O O O O O O O O O O O Si O O Si Si Hf O O Hf O Hf Hf O O O O O O Hf O Hf O O O O O Hf Hf O Hf Hf O O Hf Hf O O Hf Hf Hf O O Hf O Hf O O O O O O Hf Hf O O O Hf O Hf O O O O O O O O O O O O Hf O O O Hf Hf O O O La O O O O La O O O La O O O La O Tc Tc La La O O", "tags": "111000110001001010101111110011110111101001001100010100001011100110110101222222112212222211212222122111211211212111222212121211211121111121121121111111111111111111111111", "positions_angstrom": [[7.768, 2.838, 10.126], [3.335, 5.659, 9.796], [0.053, 5.671, 11.847], [10.055, 2.446, 8.9], [4.059, 4.326, 5.95], [10.076, 6.903, 7.742], [2.453, 6.778, 10.582], [6.103, 9.411, 15.937], [9.13, 8.247, 5.863], [6.52, 6.773, 7.705], [8.006, 0.011, 5.795], [4.5, 9.157, 10.74], [5.602, 4.932, 5.884], [1.937, 6.441, 5.642], [1.251, 7.344, 9.654], [5.473, 0.71, 6.533], [6.192, 4.859, 11.704], [7.048, 4.171, 7.937], [7.272, 6.043, 11.635], [9.766, 10.467, 7.648], [8.959, 0.563, 10.2], [5.526, 8.309, 9.768], [4.06, 0.133, 10.036], [4.009, 1.541, 9.217], [5.491, 2.141, 8.903], [10.099, 5.196, 13.277], [3.003, 5.303, 5.104], [2.064, 6.485, 7.268], [7.522, 9.862, 16.586], [6.886, 3.674, 12.529], [3.336, 2.928, 9.786], [4.928, 5.195, 12.633], [3.913, 1.186, 6.377], [8.178, 7.374, 11.314], [6.523, 3.346, 9.232], [7.851, 8.338, 12.543], [1.652, 6.012, 11.771], [9.46, 9.825, 6.158], [5.769, 4.408, 10.22], [7.665, 1.368, 7.99], [1.809, 9.397, 5.9], [8.041, 7.764, 9.748], [6.841, 5.403, 6.882], [6.835, 9.361, 7.909], [9.733, 7.033, 11.553], [0.305, 3.46, 9.875], [6.793, 7.977, 8.764], [0.389, 10.054, 5.374], [3.007, 0.001, 5.667], [7.936, 2.957, 13.493], [3.948, 2.685, 5.658], [2.98, 4.318, 8.953], [1.074, 7.456, 8.103], [0.328, 6.162, 5.337], [9.141, 1.09, 8.664], [9.542, 6.713, 6.215], [5.082, 3.919, 15.17], [3.537, 4.511, 7.431], [3.407, 4.439, 20.697], [8.97, 2.216, 12.412], [1.371, 4.178, 8.917], [3.166, 1.264, 7.822], [1.465, 8.93, 7.462], [10.065, 4.634, 10.67], [3.253, 8.113, 10.915], [2.218, 7.992, 5.138], [7.275, 0.999, 16.965], [8.062, 1.581, 11.122], [8.254, 5.712, 6.102], [0.374, 2.155, 14.351], [6.946, 0.243, 7.039], [4.974, 5.303, 14.274], [8.787, 9.51, 23.953], [1.784, 3.012, 22.384], [7.032, 5.416, 24.38], [7.036, 1.602, 22.864], [8.782, 3.015, 22.381], [3.534, 1.602, 22.868], [3.499, 5.824, 19.205], [6.931, 2.031, 20.724], [1.784, 8.26, 22.368], [0.035, 10.654, 24.385], [8.395, 6.863, 18.533], [7.038, 10.659, 24.385], [8.786, 5.733, 22.565], [5.286, 9.511, 23.957], [5.284, 10.987, 22.575], [0.037, 6.848, 22.848], [1.378, 2.019, 18.512], [5.51, 5.003, 19.616], [3.532, 10.658, 24.39], [7.195, 9.674, 20.562], [8.79, 8.261, 22.365], [1.786, 4.266, 23.966], [5.285, 4.269, 23.961], [7.033, 2.973, 24.337], [1.795, 3.196, 20.18], [8.784, 4.267, 23.963], [8.787, 10.987, 22.569], [5.118, 9.944, 19.061], [1.496, 8.337, 20.177], [0.708, 2.416, 16.47], [3.537, 2.971, 24.341], [8.219, 4.052, 14.694], [5.565, 8.44, 20.28], [0.036, 1.601, 22.863], [5.083, 3.1, 20.321], [-0.538, 6.823, 16.114], [0.035, 8.212, 24.323], [8.884, 8.414, 20.138], [0.036, 5.41, 24.381], [8.994, 2.945, 20.323], [0.885, 2.528, 11.161], [8.825, 1.363, 19.12], [5.285, 5.734, 22.56], [7.038, 8.218, 24.319], [5.281, 3.013, 22.38], [1.787, 5.731, 22.567], [3.2, 4.301, 16.212], [7.036, 6.851, 22.846], [6.982, 4.898, 17.284], [3.537, 5.415, 24.381], [7.096, 7.053, 20.674], [1.785, 9.509, 23.955], [0.187, 1.816, 20.78], [7.502, 2.949, 16.279], [0.031, 2.968, 24.338], [1.187, 4.384, 16.144], [2.326, 4.334, 18.468], [-0.098, 8.76, 18.563], [5.287, 8.264, 22.367], [0.378, 10.551, 12.539], [-0.086, 7.069, 20.69], [-0.181, 9.702, 20.748], [4.138, 5.685, 17.323], [2.56, 1.5, 12.971], [3.539, 8.217, 24.319], [7.712, 9.409, 18.132], [6.859, 11.142, 19.096], [1.785, 10.985, 22.572], [2.848, 9.293, 16.434], [3.504, 1.889, 20.609], [3.536, 6.85, 22.846], [0.19, 10.881, 19.071], [8.63, 9.429, 15.542], [3.625, 7.448, 20.602], [7.885, 4.589, 19.714], [8.557, 6.503, 14.372], [7.372, 1.82, 14.514], [3.485, 5.827, 14.786], [0.011, 4.202, 19.955], [1.937, 7.021, 18.667], [0.479, 8.875, 16.223], [9.288, 3.164, 17.017], [2.754, 2.296, 16.211], [2.083, 10.054, 19.378], [3.458, 11.124, 17.812], [5.484, 2.183, 18.566], [6.786, 0.956, 11.748], [6.083, 6.421, 14.714], [4.462, 7.739, 16.161], [5.782, 7.203, 18.544], [0.916, 1.621, 12.746], [6.994, 5.818, 18.776], [0.129, 5.586, 17.938], [6.632, 10.04, 13.477], [4.941, 9.398, 12.247], [0.189, 11.011, 16.967]]}, "run_times": ["melt and quench of 2 cells with the learned potential PET-MAD, 64 runs (168 atoms): 2,134 to 11,784 s each on 4 vCPUs (AMD EPYC, Intel Xeon).", "r²SCAN relaxation, 128 runs (168 atoms): 155 to 1,141 s each on 16 vCPUs (AMD EPYC, Intel Xeon).", "HSE06 single point, 4 runs (168 atoms): 984 to 2,833 s each on 16 vCPUs (AMD EPYC, Intel Xeon)."]}